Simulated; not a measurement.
{"formula": "Ba3Fe2NbO9", "space_group": "P-3m1", "property": "magnetocrystalline anisotropy and orbital moments", "method": {"name": "r²SCAN with spin–orbit coupling, by second variation with a local stand-in for r²SCAN's exchange–correlation kernel in the spins' response", "program": "dft", "known_error": "On 20 ferromagnetic metals in our tests, given their measured structures and orders, it had the measured easy direction for 15 and the anisotropy constant within a factor of two for 10, but another order can reverse its sign."}, "notes": ["These values belong to the calculated collinear order, which may well not be the real one, and another order would have others.", "The finest k-mesh has 1,944 points, with 114 empty bands and a smearing of 0.1 eV.", "An element's sites are numbered as they come in the structure.", "The remaining notes are on the crystal's structure and ground state.", "r²SCAN+U can choose the wrong magnetic order, or give one to a crystal that really has none."], "caution": "The crystal's structure or ground state is in some doubt; see the notes after the results.", "values": {"anisotropy_constant_MJ_per_m3": null}, "structure": {"cell": {"a": 5.689, "c": 6.993}, "sites": [["Ba", "1a", 0, 0, 0], ["Ba", "2d", "1/3", "2/3", 0.3271], ["Fe", "2d", "1/3", "2/3", 0.8389], ["Nb", "1b", 0, 0, 0.5], ["O", "3e", 0.5, 0, 0], ["O", "6i", 0.1656, 0.8344, 0.665]], "relaxed_in": "r²SCAN+U (U = 2.5 eV on Fe)", "starting_structure": "a calculated one from the Alexandria database"}, "ground_state": {"method": "r²SCAN+U", "program": "dft", "energy_above_hull_meV_per_atom": 24, "magnetic_order": "ferromagnetic", "kind_of_order_is_decided_in_this_method": false}, "notes_on_the_results": {"notes": ["None of the figures below is given as a value, since it is an oxide or a halide that comes out as a metal, which is often false and then spoils the anisotropy.", "Spin–orbit coupling is added to the collinear state by second variation. In r²SCAN the spin moments within atomic spheres are Fe 3.65, Nb 0.03, O1 0.16, O2 0.09 μB. This calculation leaves out the U, so its moments and gap differ from the ground state's. The net spin moment gives μ₀M = 0.54 T.", "The spins come out lying in the plane at right angles to c. Along c they cost 0.0051 meV per magnetic atom more, so K = −0.0083 MJ/m³, to within about 0.0009 from the k-points and their smearing.", "Orbital moments within atomic spheres, in second variation, with the spins along c and then along a, and positive where parallel to the atom's spin: Fe 0.012 and 0.012 μB.", "The remaining notes are on the crystal's structure and ground state.", "The magnetic order is undecided, since the lowest states are too close to rank with confidence.", "The Fe ions lie on a symmetry axis and, by a rough count from the net moment, may have their d level partly filled, and no run started from a Jahn–Teller distortion that alternates from ion to ion. So r²SCAN+U could have missed a gap that needs such a distortion, or an order of the orbitals or charges.", "The crystal comes out as a metal with its U, which suits insulators: a U favours moments, and an order of charges or orbitals that would open a gap can be missed."]}, "run_times": {"this_property": ["r²SCAN single point with force-theorem magnetic anisotropy, 2 runs (15 atoms, 243 k-points, spin-polarised): 34 s and 76 s (1,944-point k-mesh for the non-self-consistent bands) on 16 vCPUs (AMD EPYC).", "pymatgen, Ewald sums of magnetic dipoles: 1 s on 4 vCPUs (AMD EPYC).", "Together these used 29 vCPU-minutes."]}}